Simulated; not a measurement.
{"formula": "Mn2Pt3Al", "space_group": "Cmmm", "property": "altermagnetism and spin splitting", "method": {"name": "r²SCAN", "program": "dft", "known_error": "Its classing of a given order agreed with a second analysis for all 137 antiferromagnets in our tests, so it is as sure as the calculated order and structure."}, "notes": ["The values leave out spin–orbit coupling.", "The remaining notes are on the crystal's structure and ground state.", "r²SCAN can give a metal moments that are too large, or that the real one lacks, and can choose the wrong order.", "r²SCAN's large moments on Mn made several metals' volumes over 5% too large in our tests."], "values": {"is_altermagnet": false, "largest_spin_moment_within_a_sphere_μB": 4.09}, "structure": {"cell": {"a": 4.03, "b": 12.12, "c": 7.186}, "sites": [["Mn", "2a", 0, 0, 0], ["Mn", "2d", 0, 0, 0.5], ["Mn", "4i", 0, 0.3331, 0], ["Pt", "4l", 0, 0.5, 0.2556], ["Pt", "8n", 0, 0.1682, 0.2629], ["Al", "4j", 0, 0.3359, 0.5]], "relaxed_in": "r²SCAN", "starting_structure": "a calculated one from the Alexandria database"}, "ground_state": {"method": "r²SCAN", "program": "dft", "energy_above_hull_meV_per_atom": 11, "magnetic_order": "antiferromagnetic"}, "notes_on_the_results": {"notes": ["In the calculated order, spins are opposed in all of the Mn3–Mn3 pairs at 2.85 Å and in all of the Mn1–Mn3 pairs at 2.86 Å. An element's sites are numbered as they come in the structure. The real crystal's pattern can be another.", "It isn't an altermagnet, since a translation takes one spin's atoms to the other's, which makes the two spins' bands the same at every k-point. None of the orders that were searched is one."]}}